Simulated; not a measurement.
{"formula": "YNiF5", "space_group": "C2/c", "property": "orbital make-up of the electronic states", "method": {"name": "r²SCAN+U (U = 2.4 eV on Ni), with Löwdin's projections of the states", "program": "our DFT code", "known_error": "In our tests on eleven compounds of Cr to Ni, VASP's U, which acts on other orbitals than our DFT code's, gave the d states 1 to 9 points more of the valence edge, in one made the lowest empty state another band's, and moved the d states' centre up by up to 0.4 eV and the anion's p down by up to 0.6 in the five where those were compared, while another choice of orbitals often changes a share by 10 to 60% of itself."}, "notes": ["Our DFT code projects the states on free atoms' orbitals, made orthogonal by Löwdin's method, and our own script averages over energy, so counts and shares are approximate.", "A shell's centre is the mean energy of the middle 80% of its filled states, over all its element's atoms, and its marks are the means around their 10% and 90% points. Its count includes its share of the bonds, so a formally empty shell has one too.", "What a shell has below the lowest energy that is counted, as in the 2s bands of N, O and F, is left out, so its count can be short.", "Energies are from the valence-band top, and states are counted down to −12 eV. A shell may have gaps between its marks, so its centre is a mean and needn't be a level. Weight in a distant band can pull a mark far out, and the centre too.", "The U lowers the filled states of the shell that it acts on and raises the empty ones, so these figures depend on its size.", "The shares of the highest filled and the lowest empty state are means over any states that are degenerate with them. Those within 0.3 eV can differ, since a flatter band nearby can outweigh that state.", "The rest of the states lies in shells that aren't named, such as most elements' outer s, or in no orbital, as between the atoms. Most metals' empty p shells aren't projected on, so their neighbours' counts and shares take in part of that weight.", "The d shell of Y is wide enough to take in part of the neighbours' states, so its weight in the filled states can be too high.", "The remaining notes are on the crystal's structure and ground state.", "In our tests on five chlorides and bromides, the gap in r²SCAN with a U was up to 1.5 eV too narrow. We have tested no fluoride, whose gap may be several eV too narrow.", "r²SCAN+U can choose the wrong magnetic order, or give one to a crystal that really has none."], "values": {"filled_shells": {"Y 4d": {"electrons_per_atom": 0.9, "centre_eV": -3.4, "lower_mark_eV": -4.9, "upper_mark_eV": -1.5}, "Ni 3d": {"electrons_per_atom": 8.1, "centre_eV": -1.42, "lower_mark_eV": -4.5, "upper_mark_eV": -0.1}, "F 2p": {"electrons_per_atom": 5.6, "centre_eV": -2.84, "lower_mark_eV": -4.5, "upper_mark_eV": -1.3}}, "shares_within_0.3_eV_of_the_valence_band_top_percent": {"Ni 3d": 72, "F 2p": 26, "Y 4d": 1, "the rest": 1}, "shares_within_0.3_eV_of_the_conduction_band_bottom_percent": {"Ni 3d": 89, "F 2p": 6, "Y 4d": 2, "the rest": 3}, "shares_of_the_highest_filled_state_percent": {"Ni 3d": 76, "F 2p": 24}, "shares_of_the_lowest_empty_state_percent": {"Ni 3d": 90, "F 2p": 5, "Y 4d": 2, "the rest": 3}}, "structure": {"cell": {"a": 8.955, "b": 6.537, "c": 7.511, "beta": 114.64}, "sites": [["Y", "4e", 0, 0.4449, 0.25], ["Ni", "4a", 0, 0, 0], ["F", "4e", 0, 0.1017, 0.25], ["F", "8f", 0.0104, 0.3099, 0.9655], ["F", "8f", 0.2398, 0.026, 0.6242]], "relaxed_in": "r²SCAN+U (U = 2.4 eV on Ni)", "starting_structure": "a calculated one from the Alexandria database"}, "ground_state": {"method": "r²SCAN+U", "program": "our DFT code", "energy_above_hull_meV_per_atom": 69, "magnetic_order": "antiferromagnetic"}, "run_times": {"this_property": ["Our DFT code, r²SCAN+U single point with density of states (14 atoms, 100 k-points, 968-point k-mesh for the density of states, spin-polarised): 2.0 min on 16 vCPUs (AMD EPYC)."]}}